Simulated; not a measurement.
{"formula": "LaMg3As3", "space_group": "R-3", "property": "band gap under pressure", "method": {"name": "r²SCAN+rVV10, from cells of slightly less and more volume with the shape and atoms relaxed, at 0 K", "program": "dft", "known_error": "In our tests of r²SCAN on nine mostly stiff crystals without moments, the gap's dE/d ln V was on average 1.0 eV from the measured one and its dE/dP 7 meV per GPa, though a soft crystal's error per GPa can be many times that."}, "notes": ["The remaining notes are on the crystal's structure and ground state.", "The gap in r²SCAN+rVV10 is typically 20 to 30% too narrow, by our tests."], "caution": "Some of these results are doubtful; see the notes after them.", "values": {"gap_slope_with_pressure_meV_per_GPa": -11.6, "gap_slope_with_log_volume_eV": 0.66, "least_direct_gap_slope_with_log_volume_eV": 0.01, "hydrostatic_bulk_modulus_GPa": 57.0}, "structure": {"cell": {"a": 7.605, "c": 21.424}, "sites": [["La", "6c", 0, 0, 0.1666], ["Mg", "18f", 0.0068, 0.317, 0.6212], ["As", "18f", 0.004, 0.3512, 0.4146]], "relaxed_in": "r²SCAN+rVV10", "starting_structure": "a calculated one from the Alexandria database"}, "ground_state": {"method": "r²SCAN+rVV10", "program": "dft", "energy_above_hull_meV_per_atom": 31, "band_gap_eV": 1.43, "magnetic_order": "none"}, "notes_on_the_results": {"notes": ["With 2% less and more volume (steps of 0.02 in ln V), and the shape and atoms relaxed, the pressure changes by +1.19 and −1.10 GPa, which is a bulk modulus of 57.0 GPa. Each 1% of volume changes a by 0.30% and c by 0.39%.", "The r²SCAN+rVV10 gap changes by −13 meV when squeezed and by +13 meV when stretched, so dE/d ln V is 0.66 eV and dE/dP is −11.6 meV per GPa.", "The least direct gap changes by −1 meV when squeezed and by 0 meV when stretched, so its dE/d ln V is 0.01 eV and its dE/dP is −0.1 meV per GPa.", "A slope of under 1 eV in the volume is within the method's error, so even its sign is unsure."]}, "run_times": {"this_property": ["r²SCAN+rVV10 relaxation in a fixed cell, 5 runs (14 atoms, 100 k-points): from 10 s (3 steps) to 16 s (2 steps) on 16 vCPUs (AMD EPYC), summing to 58 s.", "r²SCAN+rVV10 single point with band energies, 3 runs (14 atoms, 3×3×3 k-mesh, bands at 17 k-points): 13 to 15 s each on 4 vCPUs (AMD EPYC), summing to 42 s.", "Together these used 18 vCPU-minutes."]}}